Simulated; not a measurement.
{"formula": "Sc2O2BrCl", "space_group": "Pmm2", "property": "band gap", "method": {"name": "HSE06, without phonons or spin–orbit coupling, but for the values that name the coupling", "program": "dft", "known_error": "In our tests on crystals other than halides to which it gave 4 to 6 eV, HSE06 missed 14 measured band gaps by 0.4 eV on average, nearly always too narrow, and 28 edges of absorption by as much, either way."}, "notes": ["Coordinates of k are in the reciprocal axes of the conventional cell."], "structure": {"cell": {"a": 3.504, "b": 3.938, "c": 8.383}, "sites": [["Sc", "1a", 0, 0, 0], ["Sc", "1d", 0.5, 0.5, 0.2224], ["O", "1b", 0, 0.5, 0.0763], ["O", "1c", 0.5, 0, 0.1464], ["Br", "1b", 0, 0.5, 0.4583], ["Cl", "1c", 0.5, 0, 0.7849]], "relaxed_in": "r²SCAN+rVV10", "starting_structure": "a calculated one from the Open Quantum Materials Database"}, "values": {"band_gap_eV": 4.87, "gap_type": "indirect", "valence_top_at": "zone-boundary point k = (0.5, 0, 0.5)", "conduction_bottom_at": "Γ", "least_direct_gap_eV": 4.99, "least_direct_gap_at": "Γ", "band_gap_with_spin_orbit_eV": 4.86}, "ground_state": {"method": "r²SCAN+rVV10", "program": "dft", "energy_above_hull_meV_per_atom": 11, "band_gap_eV": 3.81, "magnetic_order": "none"}, "notes_on_the_results": {"notes": ["The gap with spin–orbit coupling is HSE06's, less the 0.01 eV that the coupling takes from the gap in r²SCAN on this structure."]}, "run_times": {"this_property": ["HSE06 single point with band energies (6 atoms, 64 k-points, bands at 1 k-point): 5 s on 16 vCPUs (AMD EPYC).", "r²SCAN single point, 2 runs (6 atoms): 6 s (336 k-points) and 8 s (80 k-points) on 4 vCPUs.", "r²SCAN single point with band energies, 3 runs (6 atoms, 80 k-points): from 4 s (bands at 10 k-points) to 7 s (bands at 121 k-points) on 4 vCPUs (AMD EPYC), summing to 16 s.", "r²SCAN+SOC single point with band energies (6 atoms, 80 k-points, with a search for the band edges over many further k-points): 8 s on 16 vCPUs (AMD EPYC).", "Together these used 5.5 vCPU-minutes.", "Of these, the runs added for a study of the band edges with spin–orbit coupling (methods run: r²SCAN, r²SCAN+SOC) used 4.1 vCPU-minutes.", "A calculation may also rest on runs that weren't added for it."]}}